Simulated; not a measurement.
{"formula": "FeAs4", "space_group": "C2/m", "property": "Seebeck coefficient against doping and temperature", "of": {"carriers": "holes"}, "method": {"name": "Boltzmann equation at a constant relaxation time, on r²SCAN's bands with spin–orbit coupling", "program": "The DFT code and BoltzTraP2 26.3.1", "known_error": "In our tests on 18 doped crystals with gaps under 1 eV in r²SCAN, it missed 76 measured coefficients by 24 μV/K in the median, and nine in ten by under 100."}, "notes": ["BoltzTraP2 interpolated the bands from 561 k-points that symmetry leaves distinct, and misses further points near the edges by about 1 meV.", "Each mass is that of one parabolic band with as many holes and the same conductivity or Seebeck coefficient. Those are of the holes alone, and count the undoped crystal's own among them.", "While one sign of carrier conducts, the coefficient depends on how the relaxation time changes with energy, and not on its length. The second set of values has scattering in proportion to the density of states, which in doped crystals missed measurements by more, nearly always falling short, and sometimes had the wrong sign.", "The highest power factor is sought among the dopings of 10¹⁷ to 10²¹ per cm³ that give the coefficient the carriers' own sign, and leave the Fermi level within 0.5 eV of the gap.", "Doping only moves the Fermi level in the static crystal's bands, which is crude at 10²¹ per cm³. Phonon drag and polarons are left out, and whether the crystal can be so doped or so heated isn't calculated.", "The remaining notes are on the crystal's structure and ground state.", "r²SCAN puts the magnetic metals Cr, Fe and Co too low in energy beside many of their compounds, so one that has been made can seem unstable, most of all where that element is among its competing phases."], "caution": "Some of these results are doubtful; see the notes after them.", "structure": {"cell": {"a": 10.292, "b": 3.753, "c": 4.955, "beta": 108.92}, "sites": [["Fe", "2a", 0, 0, 0], ["As", "4i", 0.2209, 0, 0.323], ["As", "4i", 0.4419, 0, 0.2364]], "relaxed_in": "r²SCAN", "starting_structure": "a calculated one, made by putting other elements into a structure from the Materials Project or the Crystallography Open Database and relaxing it with the learned potential PET-OMat"}, "values": {"net_doping_per_cm3": [1e+18, 1e+19, 1e+20, 1e+21], "seebeck_coefficient_microvolt_per_K": {"300 K": [419, 243, 77, 36], "600 K": [134, 254, 145, 67], "900 K": [44, 90, 188, 101]}, "seebeck_coefficient_with_scattering_by_density_of_states_microvolt_per_K": {"300 K": [366, 212, 42, -65], "600 K": [93, 199, 88, -49], "900 K": [95, 114, 119, -20]}, "seebeck_coefficient_by_axis_microvolt_per_K": {"best conducting": {"300 K": [428, 242, 75, 27], "600 K": [262, 285, 140, 53], "900 K": [181, 201, 192, 83]}, "second": {"300 K": [390, 241, 76, 46], "600 K": [-125, 164, 146, 87], "900 K": [-208, -146, 168, 130]}, "third": {"300 K": [337, 275, 116, 74], "600 K": [-135, 76, 218, 121], "900 K": [-103, -65, 191, 163]}}, "conductivity_over_relaxation_time_1e18_per_ohm_m_s": {"300 K": [0.12, 1.1, 10, 43], "600 K": [0.69, 1.2, 8.6, 38], "900 K": [2.7, 2.8, 6.8, 33]}, "conductivity_over_relaxation_time_by_axis_1e18_per_ohm_m_s": {"best conducting": {"300 K": [0.3, 2.8, 25, 93], "600 K": [1.4, 2.9, 21, 83], "900 K": [4.9, 5.5, 16, 70]}, "second": {"300 K": [0.053, 0.49, 4.3, 19], "600 K": [0.48, 0.59, 3.7, 18], "900 K": [2.1, 1.9, 3.1, 16]}, "third": {"300 K": [0.01, 0.09, 1.1, 17], "600 K": [0.19, 0.2, 1.3, 14], "900 K": [1.0, 1.0, 1.5, 12]}}, "undoped_seebeck_coefficient_microvolt_per_K": {"300 K": 162, "600 K": 103, "900 K": 38}, "undoped_seebeck_coefficient_with_scattering_by_density_of_states_microvolt_per_K": {"300 K": -53, "600 K": 70, "900 K": 93}, "undoped_seebeck_coefficient_by_axis_microvolt_per_K": {"best conducting": {"300 K": 336, "600 K": 247, "900 K": 178}, "second": {"300 K": -167, "600 K": -166, "900 K": -214}, "third": {"300 K": -230, "600 K": -156, "900 K": -107}}, "undoped_conductivity_over_relaxation_time_1e18_per_ohm_m_s": {"300 K": 0.03, "600 K": 0.66, "900 K": 2.7}, "undoped_conductivity_over_relaxation_time_by_axis_1e18_per_ohm_m_s": {"best conducting": {"300 K": 0.06, "600 K": 1.3, "900 K": 4.8}, "second": {"300 K": 0.023, "600 K": 0.5, "900 K": 2.1}, "third": {"300 K": 0.0073, "600 K": 0.2, "900 K": 1.0}}, "undoped_carriers_of_each_sign_per_cm3": {"300 K": 1.6e+17, "600 K": 4.4e+18, "900 K": 2.4e+19}, "fermi_level_below_the_valence_band_top_eV": {"300 K": [-0.07, -0.01, 0.1, 0.35], "600 K": [-0.11, -0.07, 0.08, 0.31], "900 K": [-0.11, -0.09, 0.02, 0.26]}, "conductivity_mass_in_electron_masses": {"300 K": [0.25, 0.25, 0.28, 0.66], "600 K": [0.29, 0.29, 0.33, 0.73], "900 K": [0.4, 0.41, 0.45, 0.87]}, "seebeck_mass_in_electron_masses": {"300 K": [0.65, 0.64, 0.57, 1.2], "600 K": [0.62, 0.62, 0.63, 1.1], "900 K": [0.74, 0.74, 0.78, 1.2]}, "highest_power_factor_over_relaxation_time_1e10_W_per_m_K2_s": {"300 K": 7.9, "600 K": 18, "900 K": 33}, "doping_at_that_power_factor_per_cm3": {"300 K": 3e+19, "600 K": 1e+20, "900 K": 1e+21}, "seebeck_coefficient_at_that_power_factor_microvolt_per_K": {"300 K": 162, "600 K": 148, "900 K": 102}, "gap_of_these_bands_eV": 0.22}, "ground_state": {"method": "r²SCAN", "program": "dft", "energy_above_hull_meV_per_atom": 12, "magnetic_order": "none"}, "notes_on_the_results": {"notes": ["The undoped crystal's own electrons and holes change the coefficient by 10 μV/K or more up to 10¹⁸ per cm³ at 300 K, up to 10¹⁹ at 600 K and up to 10²⁰ at 900 K, and the second set's often at heavier doping and lower temperature too. Those values hang on the gap, and on giving electrons and holes the same relaxation time. r²SCAN usually makes a gap too narrow. HSE06 gives these bands a gap of 0.66 eV.", "The bands have a gap of 0.22 eV, against a gap of 0.22 eV without spin–orbit coupling.", "Within 0.3 eV of their top, the valence bands have maxima at the zone-boundary point k = (1, 0, 0) (one valley) and at the zone-boundary point k = (0, 0, 0.5) (one valley, 0.14 eV lower). Here k is in the reciprocal axes of the conventional cell. Valleys with a barrier of under 15 meV between them count as one.", "The undoped values hang on the gap, and the coefficient above all on the assumption that electrons and holes have the same relaxation time. At 300 K the two sets disagree even in its sign, so the bands alone don't settle it.", "The values without an axis are for grains of all orientations side by side. In so low a symmetry the axes are the conductivity's principal ones, which are found anew at each doping and temperature. It can conduct under 5% as well along the third as it does at best, so the coefficient there is of little use, and a few carriers of the other sign can set it.", "The remaining notes are on the crystal's structure and ground state.", "In r²SCAN, a gap as narrow as this crystal's is often half the real one, or less."]}, "run_times": {"this_property": ["r²SCAN+SOC single point with band energies, 3 runs (5 atoms, 243 k-points): from 11 s (bands at 119 k-points) to 19 s (bands at 303 k-points) on 16 vCPUs (AMD EPYC), summing to 43 s.", "BoltzTraP2, band interpolation and Boltzmann transport (5 atoms, 6 bands, 561 irreducible k-points): 9 s on 4 vCPUs (Intel Xeon).", "BoltzTraP2, band interpolation and search for valleys (5 atoms, 6 bands, 561 irreducible k-points): 6 s on 4 vCPUs (Intel Xeon).", "Together these used 12 vCPU-minutes."]}}